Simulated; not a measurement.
{"formula": "Na2B2O4(OH)4·6H2O", "space_group": "P-1", "property": "relaxed structure and formation energy", "method": {"name": "r²SCAN+rVV10", "program": "dft", "known_error": "On layered crystals in our tests, it missed measured formation enthalpies by 0.08 eV per atom and volumes by 1.9% on average. Its competing phases and elements may have used one too. Put on one zero, their energies agreed within 0.13 meV per atom in nine of ten, but about one magnetic run in fifty ended in another state."}, "notes": ["The hull is built from a list of measured and predicted phases of these elements, in the same method. Most of those were relaxed by a learned potential and then loosely by DFT, which in a few left the potential's cell as it was.", "The formation energy leaves out zero-point energy, which matters with so much hydrogen.", "A label such as Na1 counts that element's sites, in the structure's order.", "The formation energy is relative to bcc Na, H₂ molecules, α-rhombohedral B and O₂ molecules.", "Our list of phases has no other structure of this formula, so none was compared.", "The gap in r²SCAN+rVV10 is typically 20 to 30% too narrow, by our tests."], "values": {"formation_energy_eV_per_atom": -1.313, "energy_above_hull_meV_per_atom": 40, "cohesive_energy_eV_per_atom": 4.02, "band_gap_eV": 4.82, "gap_is_direct": false, "least_direct_gap_eV": 4.84, "density_g_per_cm3": 1.84, "volume_Å3_per_atom": 8.17, "magnetic_order": "none", "dimensions_of_bonding": 2, "is_polar": false, "nearest_neighbours_Å": {"H–O": 0.97, "B–O": 1.43, "O–O": 1.47, "Na–O": 2.3}, "neighbours": {"Na1": "6 O (2 at 2.31, 2 at 2.35 and 2 at 2.39 Å) [NaO₆ octahedron, angles 87 to 93°]", "Na2": "6 O (2 at 2.30, 2 at 2.39 and 2 at 2.46 Å) [NaO₆ octahedron, angles 82 to 98°]", "H1": "1 O at 0.97 Å, facing 1 O at 2.56 Å (O–H···O 150°)", "H2, H3, H5, H6 and H7": "1 O at 0.98 Å, facing 1 O at 1.76 to 1.87 Å (O–H···O 158 to 175°)", "H4 and H8": "1 O at 0.98 to 0.99 Å, facing 1 O at 1.72 to 1.73 Å (O–H···O 175°)", "B": "4 O at 1.43 to 1.50 Å", "O1": "1 H at 0.97 Å and 1 B at 1.46 Å", "O2 and O4": "2 H at 0.98 Å (106° apart) and 2 Na at 2.30 to 2.46 Å (Na–O–Na 85 to 91°)", "O3": "2 H at 0.98 Å (106° apart) and 1 Na at 2.35 Å", "O5 and O6": "1 O at 1.47 Å and 1 B at 1.49 to 1.50 Å (O–O–B 109 to 110°)", "O7": "1 H at 0.99 Å, 1 B at 1.43 Å and 1 Na at 2.39 Å"}, "shortest_distances_of_other_pairs_Å": {"Na–Na": 3.29}, "lowest_mixture_of_other_formulas": [{"formula": "NaB(OH)4", "space_group": "P2_1/c", "share_of_atoms": 0.588, "formation_energy_eV_per_atom": -1.653, "structure_is_from": "the Materials Project"}, {"formula": "H2O", "space_group": "R-3", "share_of_atoms": 0.353, "formation_energy_eV_per_atom": -1.067, "structure_is_from": "the Materials Project"}, {"formula": "O2", "space_group": "C2/m", "share_of_atoms": 0.059, "formation_energy_eV_per_atom": -0.068, "structure_is_from": "the Materials Project"}], "energy_above_that_mixture_meV_per_atom": 40}, "measured": ["Measured at an unlisted temperature: a = 6.837 Å, b = 7.083 Å, c = 7.283 Å, α = 69.09°, β = 78.15° and γ = 63.91° (Carrondo and Skapski, Acta Crystallographica B 34, 3551, 1978; COD 2107356). The relaxed volume is 6.0% smaller. In the measured cell, the relaxed fractional coordinates put every atom but H within 0.09 Å of its measured place, and every H within 0.35 Å. A measured place of H is often rough, above all where it was found with X-rays, which hardly see H and put it too near the atom that it is bonded to.", "The measured highest Raman-active phonon that isn't an LO mode is 3590 cm⁻¹, at -150 °C, by Raman spectroscopy, on a powder (Jones, thesis, 1979).", "Measured: density 1.7 g/cm³.", "Measured: formation enthalpy -2112 kJ/mol for NaBO3(H2O)4 (triclinic, single crystal).", "Measured: formation enthalpy -2114.2 kJ/mol for NaBO3(H2O)4 (298 K).", "Measured: formation enthalpy -1.288 eV/atom (triclinic, single crystal).", "Measured: volume 8.69 Å³/atom (diffraction)."], "structure": {"cell": {"a": 6.579, "b": 6.925, "c": 7.149, "alpha": 70.27, "beta": 79.7, "gamma": 65.02}, "sites": [["Na", "1a", 0, 0, 0], ["Na", "1d", 0.5, 0, 0], ["H", "2i", 0.009, 0.6703, 0.499], ["H", "2i", 0.0945, 0.1797, 0.2587], ["H", "2i", 0.1215, 0.5332, 0.2], ["H", "2i", 0.2453, 0.9262, 0.3313], ["H", "2i", 0.3337, 0.5916, 0.1596], ["H", "2i", 0.3342, 0.1288, 0.6463], ["H", "2i", 0.3187, 0.9005, 0.6795], ["H", "2i", 0.3178, 0.4698, 0.9212], ["B", "2i", 0.3087, 0.5089, 0.6305], ["O", "2i", 0.0642, 0.5975, 0.6321], ["O", "2i", 0.1877, 0.0509, 0.2115], ["O", "2i", 0.2017, 0.6126, 0.0975], ["O", "2i", 0.2844, 0.0163, 0.7429], ["O", "2i", 0.3672, 0.7094, 0.5354], ["O", "2i", 0.3884, 0.3647, 0.4969], ["O", "2i", 0.3962, 0.3866, 0.8241]], "relaxed_in": "r²SCAN+rVV10", "before_relaxation": {"source": "a measured one from the Crystallography Open Database", "space_group": "P-1", "cell": {"a": 6.837, "b": 7.083, "c": 7.283, "alpha": 69.09, "beta": 78.15, "gamma": 63.91}, "sites": [["Na", "1a", 0, 0, 0], ["Na", "1d", 0.5, 0, 0], ["H", "2i", 0.032, 0.665, 0.528], ["H", "2i", 0.109, 0.151, 0.247], ["H", "2i", 0.112, 0.548, 0.181], ["H", "2i", 0.233, 0.943, 0.303], ["H", "2i", 0.295, 0.572, 0.163], ["H", "2i", 0.319, 0.11, 0.667], ["H", "2i", 0.324, 0.918, 0.691], ["H", "2i", 0.336, 0.451, 0.888], ["B", "2i", 0.3115, 0.5109, 0.6288], ["O", "2i", 0.0748, 0.6019, 0.6306], ["O", "2i", 0.1836, 0.0465, 0.2088], ["O", "2i", 0.1927, 0.6101, 0.1076], ["O", "2i", 0.2947, 0.0087, 0.7453], ["O", "2i", 0.3683, 0.7083, 0.5355], ["O", "2i", 0.3907, 0.3698, 0.4965], ["O", "2i", 0.3923, 0.3854, 0.8205]]}}, "notes_on_the_results": {"notes": ["DFT reaches this structure both by itself and after a learned potential has taken the relaxation's first steps. No distortion of lower symmetry was looked for, except any that an order of spins or orbitals brings, so the crystal may be unstable against one.", "Its volume ends 6% smaller than in the measured structure from which it began. The calculation leaves out thermal and zero-point expansion.", "Through its 6 O, Na1 shares edges with 2 Na. Through its 6 O, Na2 shares edges with 2 Na, and corners with 2 B. Through its 4 O, B shares a corner with 1 Na.", "The strongest bonds, judged by their lengths, form layers, and the shortest contact between those is H–O at 1.73 Å. Between atoms other than H it is O–O at 2.72 Å.", "The relaxed crystal is itself among the listed phases, one from the Materials Project, and the Materials Project or the COD lists a sample in its space group.", "No moments survive from a start with parallel spins.", "The band gap is indirect, from Γ to the zone-boundary point k = (0.5, 0, 0). The least direct gap lies at the zone-boundary point k = (0.5, 0, 0). Here k is in the reciprocal axes of the conventional cell."]}, "run_times": {"relaxation_and_ground_state": ["The learned potential PET-MAD, first guess at the structure, which DFT may not use (34 atoms): 19 s on 4 vCPUs (AMD EPYC).", "r²SCAN+rVV10 single point, 2 runs (34 atoms, 36 k-points, spin-polarised): 6 to 9 s each on 16 vCPUs (AMD EPYC).", "r²SCAN+rVV10 relaxation, 4 runs (34 atoms): from 9 s (3×3×3 k-mesh, 6 steps) to 17 s (36 k-points, 11 steps) on 16 vCPUs (AMD EPYC), summing to 51 s.", "r²SCAN+rVV10 single point with band energies, 3 runs (34 atoms, 48 k-points): from 7 s (bands at 30 k-points) to 13 s (bands at 155 k-points) on 16 vCPUs (AMD EPYC), summing to 29 s.", "Together these used 27 vCPU-minutes."]}}